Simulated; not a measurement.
{"formula": "Sc2SiSe", "space_group": "R-3m", "property": "orbital make-up of the electronic states", "method": {"name": "r²SCAN, with Löwdin's projections of the states", "program": "our DFT code", "known_error": "In our tests on 61 crystals, our DFT code and VASP agreed within 0.05 eV on a centre and 1 point on a share nine times in ten, but another choice of orbitals often changes a share by 10 to 60% of itself, and typically moves a centre by 0.1 eV, or by 0.3 for an early metal's d and 0.7 for a metal's p."}, "notes": ["Our DFT code projects the states on free atoms' orbitals, made orthogonal by Löwdin's method, and our own script averages over energy, so counts and shares are approximate.", "A shell's centre is the mean energy of the middle 80% of its filled states, over all its element's atoms, and its marks are the means around their 10% and 90% points. Its count includes its share of the bonds, so a formally empty shell has one too.", "Energies are from the Fermi level, and states are counted down to −17 eV. A shell may have gaps between its marks, so its centre is a mean and needn't be a level. Weight in a distant band can pull a mark far out, and the centre too.", "Densities of states are of both spins, and are converged to about 5%, except beside narrow peaks and in dips. Those at the Fermi level are averaged over about 0.1 eV, so beside a steep edge they take in its tail.", "The rest of the states lies in shells that aren't named, such as most elements' outer s, or in no orbital, as between the atoms. Most metals' empty p shells aren't projected on, so their neighbours' counts and shares take in part of that weight.", "The d shell of Sc is wide enough to take in part of the neighbours' states, so its weight in the filled states and at the Fermi level can be too high.", "These states are calculated without spin–orbit coupling, which would split Se 4p."], "values": {"filled_shells": {"Sc 3d": {"electrons_per_atom": 1.8, "centre_eV": -2.31, "lower_mark_eV": -6.5, "upper_mark_eV": -0.5}, "Si 3p": {"electrons_per_atom": 3.4, "centre_eV": -1.65, "lower_mark_eV": -3.6, "upper_mark_eV": -0.6}, "Se 4p": {"electrons_per_atom": 4.8, "centre_eV": -4.14, "lower_mark_eV": -5.3, "upper_mark_eV": -2.7}}, "states_at_the_fermi_level_per_eV_per_atom": 0.17, "mean_states_per_eV_per_atom_in_ranges_from_the_fermi_level": {"−1.5 to 0 eV": 0.57, "−0.3 to 0 eV": 0.2, "0 to 0.3 eV": 0.16, "0 to 1.5 eV": 0.36}, "shares_at_the_fermi_level_percent": {"Sc 3d": 63, "Si 3p": 26, "Se 4p": 7, "the rest": 4}, "states_at_the_fermi_level_per_eV_per_atom_of_its_element": {"Sc 3d": 0.21, "Si 3p": 0.18, "Se 4p": 0.047}}, "structure": {"cell": {"a": 3.848, "c": 19.329}, "sites": [["Sc", "6c", 0, 0, 0.2547], ["Si", "3a", 0, 0, 0], ["Se", "3b", 0, 0, 0.5]], "relaxed_in": "r²SCAN", "starting_structure": "a calculated one from the Alexandria database"}, "ground_state": {"method": "r²SCAN", "program": "our DFT code", "energy_above_hull_meV_per_atom": 57, "magnetic_order": "none"}, "notes_on_the_results": {"notes": ["Within 1.5 eV of the Fermi level the density of states, per eV and atom and averaged over about 0.1 eV, is highest (0.96) at −1.45 eV. It stays above half of that from −1.88 to −0.43 eV, which reaches beyond those 1.5 eV. Within 1.5 eV of the Fermi level it is lowest (0.16) at +0.10 eV.", "The remaining notes are on the crystal's structure and ground state.", "Another structure of this formula, one from Alexandria in space group Cmcm, lies 53 meV per atom below the crystal."]}, "run_times": {"this_property": ["Our DFT code, r²SCAN single point with density of states (4 atoms, 11×11×11 k-mesh, 20×20×20 k-mesh for the density of states): 10 s on 16 vCPUs (AMD EPYC)."]}}